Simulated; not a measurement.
{"material": "amorphous In₆₁Ga₂₉Sn₁₀ oxide", "family": "amorphous oxide semiconductors", "design": {"base": "In", "second": "Ga", "second_percent": 29, "third": "Sn", "third_percent": 10, "fourth": null, "fourth_percent": 0}, "nominal_atomic_percent": {"Ga": 11.37, "In": 23.92, "O": 60.78, "Sn": 3.92}, "method": "One cell of this glass, which learned potentials quenched from the melt and DFT then relaxed. One cell's values scatter about the glass's. Springs kept the hot anions from pairing. So fast a quench leaves more disorder than a real glass has, and the composition may really crystallise or unmix. VASP then calculated the cells in r²SCAN+rVV10 at one k-point, without spin. A cell counts as relaxed if no force is over 0.15 eV/Å. A learned potential proposes how the ions follow a strain or a field, and directions in which it slides are pinned. That can leave one cell's modulus a fifth too high. The moduli are Voigt's averages, an upper bound. Neighbours are counted within 1.32 times the cation's usual distance to its three nearest anions, and their means are over the cations. The mean bond length averages each kind of bond's median. The formation energy is from the elements' crystals and molecules, whose runs had their own cutoff and k-meshes, with no correction. The electrons' responses are plain r²SCAN's. ε∞ is from our DFT code, by perturbation theory on a 3×3×3 mesh, with the cells as VASP had relaxed them. The ions' part of κ is VASP's, with Born charges from a finite field at one k-point. The spectrum is VASP's, of independent electrons on a 3×3×3 mesh, with the empty bands raised by HSE06's shift. Tauc's line is fitted where α is 30,000 to 200,000 per cm, and no gap is given where it ends well below the cells' lowest transitions. The index is at 633 nm, from our DFT code's ε∞, with that spectrum's dispersion.", "check_against_measurements": {"summary": "Against measurements on dense films and bulk glasses of oxides and oxynitrides, this method's mean error, and its root-mean-square error in a change, were: density 1% low and 5% (45 cases); Young's modulus 18% low and 21% (29 cases); index 1% high and 3% (34 cases); dielectric constant κ 3% low and 37% (76 cases); Tauc gap 13% low and 23% (31 cases, and 1 with no value). Over amorphous materials of all sorts, they were 1% high and 2% for 50 bond lengths, and 1% high and 13% for 53 coordination numbers. No formation energy or thermal conductivity was compared. Those cases had ε∞ from VASP's finite field at one k-point, so the index and κ with our DFT code's ε∞ haven't been compared with measurements.", "properties": {"density": {"bar": "met", "least_change_taken_as_resolved": "12%"}, "Young's modulus": {"bar": "missed, with an error in a change of 21% (23% among films), against a bar of 11% and 64% for predicting no change", "least_change_taken_as_resolved": "26%"}, "refractive index": {"bar": "missed, with an error in a change of 4.1% among films, against a bar of 3.5% and 19% for predicting no change", "least_change_taken_as_resolved": "7%"}, "dielectric constant κ": {"bar": "missed, with an error in a change of 37% (45% among films), against a bar of 15% and 90% for predicting no change", "least_change_taken_as_resolved": "57%"}, "mean bond length": {"bar": "missed, with an error in a change of 2.7% among films, against a bar of 2% and 22% for predicting no change", "least_change_taken_as_resolved": "4%"}, "mean coordination number": {"bar": "missed, with an error in a change of 13% (15% among films), against a bar of 10% and 69% for predicting no change", "least_change_taken_as_resolved": "17%"}}}, "atoms_in_the_cell": {"Ga": 11, "In": 25, "O": 62, "Sn": 4}, "density_g_per_cm3": 6.617, "youngs_modulus_gpa": 128.505, "mean_coordination": 5.475, "mean_bond_length_angstrom": 2.09, "formation_energy_ev_per_atom": -1.851, "static_dielectric_constant": 14.101, "refractive_index": 2.136, "bulk_modulus_gpa": 128.505, "shear_modulus_gpa": 48.189, "electronic_dielectric_constant": 4.326, "hse06_gap_between_levels_at_gamma_ev": 2.325, "failures": [], "structure_from_the_learned_potential": {"cubic_cell_side_angstrom": 10.884, "positions_angstrom": {"Ga": [[8.62, 2.943, 0.313], [1.044, 7.59, 3.444], [9.105, 1.264, 3.352], [5.741, 3.148, 6.419], [3.248, 4.968, 4.038], [0.61, 6.218, 8.069], [2.416, 10.007, 8.33], [9.668, 6.619, 5.444], [7.173, 3.385, 3.069], [3.776, 8.516, 5.423], [8.143, 10.818, 9.448]], "In": [[3.648, 4.786, 7.602], [6.302, 2.181, 9.269], [6.006, 0.448, 4.425], [5.61, 9.683, 7.393], [5.99, 10.821, 0.844], [8.563, 1.386, 6.461], [5.638, 4.987, 10.813], [8.441, 4.666, 7.91], [9.406, 9.651, 1.64], [9.757, 6.04, 10.462], [0.168, 4.787, 2.36], [2.131, 4.787, 10.657], [3.22, 1.109, 6.004], [10.131, 9.253, 7.952], [1.445, 2.025, 3.06], [0.54, 1.091, 0.384], [0.631, 10.035, 5.068], [8.216, 6.408, 2.37], [0.681, 3.82, 5.803], [0.236, 2.181, 8.38], [4.564, 7.387, 1.988], [4.197, 2.495, 1.638], [1.056, 8.289, 0.102], [3.294, 1.952, 9.378], [8.487, 9.34, 4.639]], "O": [[5.396, 4.888, 6.129], [6.619, 0.325, 8.419], [2.505, 0.909, 1.473], [3.713, 0.388, 7.971], [7.999, 6.285, 9.348], [4.999, 5.798, 8.9], [2.616, 8.96, 9.853], [7.432, 5.031, 3.761], [5.007, 0.662, 2.613], [3.173, 3.258, 3.3], [9.854, 3.113, 6.93], [1.861, 5.901, 3.165], [5.944, 3.636, 1.73], [10.658, 9.971, 0.038], [5.456, 7.798, 6.002], [10.134, 2.419, 10.276], [2.662, 4.613, 5.771], [9.195, 4.813, 1.191], [7.544, 2.066, 4.421], [5.629, 8.558, 9.301], [3.897, 3.71, 10.801], [7.25, 10.489, 5.902], [7.982, 10.594, 2.95], [7.304, 2.896, 7.341], [8.515, 2.541, 2.123], [4.195, 8.749, 3.57], [1.527, 0.785, 9.436], [0.758, 6.206, 0.534], [7.578, 9.677, 0.303], [4.737, 6.021, 3.652], [4.918, 2.056, 5.27], [10.372, 4.93, 8.826], [0.04, 3.318, 3.907], [8.29, 9.057, 8.815], [3.538, 8.591, 7.479], [4.878, 1.357, 10.674], [1.977, 3.538, 8.851], [9.503, 0.491, 8.191], [10.156, 6.384, 3.633], [1.897, 8.302, 4.97], [3.701, 6.499, 0.275], [7.357, 3.839, 10.018], [8.129, 5.954, 6.232], [1.219, 3.353, 1.197], [2.349, 6.149, 8.668], [0.216, 5.853, 6.323], [4.695, 2.965, 8.02], [1.848, 8.646, 2.033], [9.791, 0.45, 4.982], [0.016, 7.658, 9.081], [4.517, 9.341, 1.065], [0.994, 10.029, 7.158], [10.628, 0.803, 2.326], [9.786, 8.418, 6.012], [7.69, 1.261, 10.714], [9.053, 7.644, 0.849], [1.435, 1.976, 6.487], [2.219, 0.29, 4.133], [7.47, 7.657, 3.915], [10.43, 8.993, 3.449], [4.478, 10.305, 5.619], [6.442, 6.743, 0.927]], "Sn": [[3.909, 7.481, 9.281], [7.317, 7.919, 10.225], [3.245, 10.152, 2.466], [6.363, 6.285, 5.05]]}}, "structure_relaxed_by_dft": {"cubic_cell_side_angstrom": 10.86, "positions_angstrom": {"Ga": [[8.606, 2.956, 0.321], [1.033, 7.563, 3.433], [9.083, 1.28, 3.361], [5.739, 3.138, 6.396], [3.247, 4.949, 4.033], [0.618, 6.205, 8.036], [2.413, 9.992, 8.322], [9.641, 6.61, 5.419], [7.134, 3.383, 3.082], [3.764, 8.494, 5.42], [8.145, 10.795, 9.445]], "In": [[3.648, 4.775, 7.587], [6.29, 2.178, 9.254], [5.993, 0.439, 4.41], [5.616, 9.664, 7.378], [5.992, 10.799, 0.854], [8.536, 1.378, 6.46], [5.623, 4.984, 10.792], [8.429, 4.657, 7.881], [9.387, 9.647, 1.641], [9.744, 6.026, 10.429], [0.17, 4.768, 2.341], [2.117, 4.768, 10.62], [3.215, 1.105, 5.992], [10.114, 9.236, 7.94], [1.432, 2.001, 3.059], [0.542, 1.084, 0.372], [0.628, 10.007, 5.06], [8.198, 6.396, 2.357], [0.67, 3.808, 5.776], [0.235, 2.18, 8.351], [4.561, 7.369, 1.988], [4.171, 2.488, 1.623], [1.036, 8.274, 0.108], [3.29, 1.942, 9.355], [8.462, 9.324, 4.629]], "O": [[5.384, 4.885, 6.121], [6.621, 0.329, 8.406], [2.489, 0.896, 1.458], [3.73, 0.386, 7.956], [7.987, 6.268, 9.313], [5.001, 5.79, 8.879], [2.604, 8.94, 9.848], [7.421, 5.032, 3.763], [4.986, 0.664, 2.606], [3.157, 3.235, 3.298], [9.824, 3.111, 6.896], [1.859, 5.874, 3.152], [5.898, 3.654, 1.748], [10.613, 9.958, 0.007], [5.459, 7.795, 6.0], [10.112, 2.412, 10.246], [2.65, 4.608, 5.766], [9.174, 4.794, 1.173], [7.523, 2.076, 4.449], [5.62, 8.544, 9.288], [3.888, 3.703, 10.759], [7.232, 10.464, 5.901], [7.933, 10.587, 2.951], [7.292, 2.893, 7.345], [8.484, 2.549, 2.135], [4.192, 8.73, 3.563], [1.527, 0.771, 9.4], [0.76, 6.186, 0.543], [7.577, 9.652, 0.311], [4.731, 6.013, 3.655], [4.905, 2.054, 5.243], [10.362, 4.905, 8.799], [0.015, 3.295, 3.885], [8.265, 9.031, 8.777], [3.529, 8.561, 7.471], [4.868, 1.349, 10.658], [1.967, 3.523, 8.815], [9.499, 0.494, 8.178], [10.131, 6.366, 3.609], [1.892, 8.267, 4.967], [3.697, 6.48, 0.281], [7.331, 3.843, 10.01], [8.105, 5.952, 6.222], [1.22, 3.327, 1.182], [2.351, 6.136, 8.657], [0.217, 5.841, 6.291], [4.686, 2.955, 7.997], [1.841, 8.628, 2.026], [9.768, 0.45, 4.978], [0.015, 7.638, 9.064], [4.52, 9.318, 1.055], [0.998, 10.005, 7.138], [10.588, 0.785, 2.312], [9.764, 8.405, 6.003], [7.674, 1.265, 10.712], [9.059, 7.629, 0.846], [1.42, 1.96, 6.45], [2.214, 0.275, 4.118], [7.444, 7.652, 3.896], [10.402, 8.97, 3.438], [4.468, 10.286, 5.606], [6.439, 6.737, 0.926]], "Sn": [[3.903, 7.47, 9.268], [7.31, 7.902, 10.193], [3.239, 10.124, 2.452], [6.351, 6.282, 5.047]]}}, "run_times": ["melt and quench on the learned potential PET-MAD-S 1.6 (102 atoms): 11,871 s on 4 vCPUs (AMD EPYC).", "r²SCAN response to a field in our DFT code, 4 runs (97 to 102 atoms): 27 to 35 s each on one H100."]}